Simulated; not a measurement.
{"formula": "BaAu2Zn3", "space_group": "C2/m", "property": "Mössbauer parameters", "of": {"nucleus": "197Au"}, "method": {"name": "r²SCAN", "program": "dft", "known_error": "Those of linear gold(I) were 11 to 38% too small, and those of square-planar gold(III) up to 1.9 mm/s off, most of all where the measured one is near zero."}, "notes": ["Spin–orbit coupling is left out, which can move the gradients at and beside Au. In our tests it moved some heavy elements' by next to nothing, and Bi's in Bi₂Se₃ by over half.", "Where the asymmetry is near 1, the signs and Vzz's axis say little.", "The line was fitted to shifts from −1.47 to +2.45 mm/s, so one outside that range may be further off."], "values": {"sites": {"Au1": {"isomer_shift_mm_per_s": null, "quadrupole_splitting_mm_per_s": 2.51, "Vzz_1e21_V_per_m2": 23.5, "asymmetry": 0.14, "Vzz_axis": "at 82° to its shortest bond (to Zn)"}, "Au2": {"isomer_shift_mm_per_s": null, "quadrupole_splitting_mm_per_s": -1.96, "Vzz_1e21_V_per_m2": -16.4, "asymmetry": 0.92, "Vzz_axis": "along c (towards a neighbouring Au)"}}}, "structure": {"cell": {"a": 15.905, "b": 4.454, "c": 8.118, "beta": 114.8}, "sites": [["Ba", "4i", 0.1526, 0, 0.0844], ["Au", "4i", 0.1745, 0, 0.6364], ["Au", "4i", 0.4827, 0, 0.8136], ["Zn", "4i", 0.0092, 0, 0.3496], ["Zn", "4i", 0.3132, 0, 0.5458], ["Zn", "4i", 0.4085, 0, 0.3506]], "relaxed_in": "r²SCAN", "starting_structure": "a calculated one from the Alexandria database"}, "ground_state": {"method": "r²SCAN", "program": "dft", "energy_above_hull_meV_per_atom": 48, "magnetic_order": "none"}, "notes_on_the_results": {"notes": ["The parameters are for atoms at rest. Velocities are for the γ ray of 77.3 keV. The splitting has the sign of eQVzz, for the ground level's tabulated quadrupole moment Q of +547 mb (Stone, IAEA, INDC(NDS)-0833, 2021). A site's number counts its element's sites in the structure's order.", "At Au1 the isomer shift comes out as +4.67 mm/s.", "At Au2 the isomer shift comes out as +4.98 mm/s.", "By Löwdin's projections in the DFT code, Au1's d orbitals hold 9.75 electrons, and dxy + dx²−y² − (dxz + dyz)/2 − dz² is −0.03, with z along the axis of Vzz; Au2's d orbitals hold 9.74 electrons, and dxy + dx²−y² − (dxz + dyz)/2 − dz² is −0.01, with z along the axis of Vzz. These counts move charge from anions to cations, so they compare only between sites with like neighbours, and to about 0.03 electron. A positive imbalance makes Vzz more positive, but uneven p orbitals, which aren't counted, often outweigh it.", "The isomer shift is against a source in Pt, from the density at the nucleus by a straight line that is fitted to the measured shifts of 12 sites. It misses those by nearly a fifth of their range, so the shift isn't given as a value.", "The remaining notes are on the crystal's structure and ground state.", "The crystal lies 48 meV per atom above another structure of this formula, one from our own calculations in space group Cmcm."]}, "run_times": {"this_property": ["r²SCAN single point with electric field gradients (12 atoms, 768 k-points): 28 s on 16 vCPUs (Intel Xeon).", "r²SCAN single point with electric field gradients on a coarser k-mesh as a check (12 atoms, 384 k-points): 2.0 min on 4 vCPUs (Intel Xeon).", "r²SCAN single point (12 atoms, 384 k-points): 27 s on 16 vCPUs (AMD EPYC).", "Together these used 23 vCPU-minutes."]}}